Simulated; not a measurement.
{"formula": "Ba3Ir4Ge16", "space_group": "I4/mmm", "property": "orbital make-up of the electronic states", "method": {"name": "r²SCAN, with Löwdin's projections of the states", "program": "our DFT code", "known_error": "In our tests on 61 crystals, our DFT code and VASP agreed within 0.05 eV on a centre and 1 point on a share nine times in ten, but another choice of orbitals often changes a share by 10 to 60% of itself, and typically moves a centre by 0.1 eV, or by 0.3 for an early metal's d and 0.7 for a metal's p."}, "notes": ["Our DFT code projects the states on free atoms' orbitals, made orthogonal by Löwdin's method, and our own script averages over energy, so counts and shares are approximate.", "A shell's centre is the mean energy of the middle 80% of its filled states, over all its element's atoms, and its marks are the means around their 10% and 90% points. Its count includes its share of the bonds, so a formally empty shell has one too.", "Energies are from the Fermi level, and states are counted down to −12 eV, or −17 for Ba 5p, Ge 4s and Ge 4p. A shell may have gaps between its marks, so its centre is a mean and needn't be a level. Weight in a distant band can pull a mark far out, and the centre too.", "Densities of states are of both spins, and are converged to about 5%, except beside narrow peaks and in dips. Those at the Fermi level are averaged over about 0.1 eV, so beside a steep edge they take in its tail.", "The rest of the states lies in shells that aren't named, such as most elements' outer s, or in no orbital, as between the atoms. Most metals' empty p shells aren't projected on, so their neighbours' counts and shares take in part of that weight.", "The empty d shell of Ba is projected on for the shares, and not for the counts.", "The d shell of Ba is wide enough to take in part of the neighbours' states, so its weight at the Fermi level can be too high.", "These states are calculated without spin–orbit coupling, which would split Ba 5p and Ir 5d."], "values": {"filled_shells": {"Ba 5p": {"electrons_per_atom": 6.0, "centre_eV": -13.61, "lower_mark_eV": -13.8, "upper_mark_eV": -12.2}, "Ir 5d": {"electrons_per_atom": 8.1, "centre_eV": -3.18, "lower_mark_eV": -5.6, "upper_mark_eV": -1.4}, "Ge 4s": {"electrons_per_atom": 1.5, "centre_eV": -8.45, "lower_mark_eV": -11.3, "upper_mark_eV": -2.9}, "Ge 4p": {"electrons_per_atom": 2.7, "centre_eV": -3.53, "lower_mark_eV": -8.9, "upper_mark_eV": -0.7}}, "states_at_the_fermi_level_per_eV_per_atom": 0.48, "mean_states_per_eV_per_atom_in_ranges_from_the_fermi_level": {"−1.5 to 0 eV": 0.45, "−0.3 to 0 eV": 0.39, "0 to 0.3 eV": 0.45, "0 to 1.5 eV": 0.27}, "shares_at_the_fermi_level_percent": {"Ge 4p": 62, "Ir 5d": 15, "Ge 4s": 8, "Ba 5d": 8, "the rest": 6}, "states_at_the_fermi_level_per_eV_per_atom_of_its_element": {"Ba 5d": 0.31, "Ir 5d": 0.42, "Ge 4s": 0.059, "Ge 4p": 0.43}}, "structure": {"cell": {"a": 6.557, "c": 22.374}, "sites": [["Ba", "2a", 0, 0, 0], ["Ba", "4d", 0, 0.5, 0.25], ["Ir", "8g", 0, 0.5, 0.0893], ["Ge", "4e", 0, 0, 0.1967], ["Ge", "4e", 0, 0, 0.3082], ["Ge", "8j", 0.2264, 0.5, 0], ["Ge", "16m", 0.2433, 0.2433, 0.1302]], "relaxed_in": "r²SCAN", "starting_structure": "a calculated one from the Materials Project"}, "ground_state": {"method": "r²SCAN", "program": "our DFT code", "energy_above_hull_meV_per_atom": 15, "magnetic_order": "none"}, "notes_on_the_results": {"notes": ["Within 1.5 eV of the Fermi level the density of states, per eV and atom and averaged over about 0.1 eV, is highest (0.57) at −1.05 eV. Within 1.5 eV of the Fermi level it is lowest (0.13) at +1.40 eV."]}, "run_times": {"this_property": ["Our DFT code, r²SCAN single point with density of states, 2 runs (23 atoms, 6×6×6 k-mesh, 11×11×11 k-mesh for the density of states): 92 s each on 16 vCPUs (AMD EPYC).", "Of these, the runs added for the analysis of the shells (methods run: r²SCAN) used 25 vCPU-minutes.", "Of these, the runs added for the analysis of the Fermi level (methods run: r²SCAN) used 25 vCPU-minutes.", "A calculation may also rest on runs that weren't added for it."]}}